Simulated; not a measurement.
{"film": "Mo", "face": "Mo(110)", "precursor": "MoH2(EtCp)2", "co_reactants": ["O2", "CH3OH"], "abbreviations": {"EtCpH": "1-ethylcyclopentadiene, C7H10", "EtCp": "ethylcyclopentadienyl, C7H9"}, "about": "A calculated cycle of thermal atomic layer deposition (ALD), in growth on one face of the film itself, so it says nothing of nucleation on another material. Its values are calculated, and use a measurement only where they say so. The precursor and the process may never have been tried, and volatility wasn't calculated. * marks an adsorbed species, (g) a gas and (s) a solid. Formulas show which atoms are joined, and no multiple bonds.", "caveat": "In rev-vdW-DF2's tests of this slab with Cl, CO and an adatom, a finer k-mesh than the energies' moved an energy of adsorption by up to 0.03 eV (1.5%), a wider cell (where the site was the same) by 0.02 eV (0.8%), and more held layers by 0.02 eV (0.9%), where the percentages are of those energies' mean size. ", "series": ["Thermal ALD on Mo(110) with O2 and then CH3OH, in which the metal's precursor changes", "Thermal ALD on Mo(110) from MoH2(EtCp)2, in which the co-reactant changes", "Thermal ALD from MoH2(EtCp)2 and O2 and then CH3OH, in which the film or its face changes"], "conditions": "MoH2(EtCp)2 at 10 Pa for 2 s, then O2 at 100 Pa for 10 s, then CH3OH at 100 Pa for 10 s, each followed by 5 s in vacuum.", "method": {"slab": "The slab was cut from the crystal at rev-vdW-DF2's lattice (a = 3.149 Å), and is 6.7 Å thick, with its lowest 50% of atoms held.", "dft": "Plane-wave PAW DFT in our DFT code. Each adsorbed fragment and each step was calculated alone on a slab about 11 to 14 Å wide. Learned potentials proposed poses and paths, and rev-vdW-DF2 gave the structures and the adsorbates' harmonic vibrations. r²SCAN+rVV10, optB88-vdW and RPBE are single points on those. optB88-vdW is close kin to rev-vdW-DF2, so their agreement shows little. RPBE has no dispersion, and can leave a molecule unbound on those structures, which acts as a false barrier to its landing, so its kinetics means little for bulky precursors.", "network": "The steps were listed by rule: the loss of each ligand, the scissions of small fragments, chosen transfers of H and of ligands, and the ways to volatile products. A step outside that list may be faster. A metal complex or silane that any of our cycles doses is taken only in the pose in which it lands, even where a step makes it on the face. Some have a form that is lower by 0.2 to about 2 eV, so such a step can be far too slow. A larger ligand breaks down only by the one or two routes that a rough search with the learned potential PET-MAD found easiest, and takes H in one order. That choice matters: for one Ru precursor, adding other cycles' carbon fragments cut the growth 7 to 600 times, and the precursor's own deposition thousands of times.", "rates": "Harmonic transition-state theory, on the adsorbates' own modes less a saddle's lowest, with those under 50 cm⁻¹ raised to that, and ideal gases with their full entropy. There's no tunnelling, and equivalent paths count once. Diffusion and a molecule's landing in its adsorbed state are assumed to have no barrier. An atom joins or leaves a solid, with no barrier, as a bare adatom. On a flat face a lone one usually lies well above the solid, so the last ligand may leave more easily at a real step or island. A metal atom can also do so with one of the face's O, as at a kink, and in a further run with one halogen. Either can give etching, which may or may not be real. Where DFT's layers of a compound film's own elements, or of Al or Zn, gather into islands, atoms also pass straight between those and the solids, which can speed etching as well as growth, though a step's values are a lone adatom's. Other atoms first have to leave theirs.", "simulation": "Our own mean-field rate equations, with 15 sites a nm² and nothing fitted to measurements, ran from the clean face for up to 100 cycles. Residues can go on building up for thousands, so even a growth that isn't marked as still changing may later fall, or stop. By-products never return, one with a metal, Si or B but no C or H leaves no faster than its vapour pressure in that functional allows (where it isn't also a reactant, and the calculated solids and 100 Pa of O2 can make it up; RPBE's is often many powers of ten above the others', and can give false etching), and the face keeps its structure. In a cycle, residues stay on top and block the face, and a solid that their chemical potentials favour is only noted. The precursor was also run by itself, on the steps that all its cycles on this face share, and once more with its metal's carbides, nitrides, oxides and phosphides free to grow and one atomic layer of the film within reach. Any carbon of its own can also become graphite, with no barrier, in a third such run, and in no other. In those three its own O, and its N except on a nitride, are crowded as its other fragments are. No other solid has a surface of its own, so the model can miss the growth of an oxide that ends a real window. The cycles ended sooner only where they repeated exactly, or were very slow to integrate. Any others are marked as still changing if their deposit varied by over 5% plus 0.005 atoms a nm² in the last 30, unless they swing. A swing's mean can depend on the time steps. Bare foreign adatoms that are under 1e-20 a site name no solid, unless the face also holds islands of them, or bare carbon chains.", "crowding": "A fragment's binding weakens as in DFT's layers of it, or of one with the same two or more atoms other than H, and steeply beyond the densest, which a small cell can make too sharp for a large ligand. Any other, and NH3, is raised by the layer's spreading pressure times its van der Waals footprint, and if it's volatile by at most its binding. Any attraction in DFT's layers is left out, unless single atoms gather into islands. A gas with a calculated vapour pressure counts as volatile above 1e-4 Pa, a sharp switch that can itself start or stop the growth. Only this cycle's own layers lend their curves, so another cycle on this face may crowd the same fragment differently. A molecule that may lie on top of the layer takes almost no room, so one that evaporates slowly can pile up past a layer. A metal complex's saddle is raised as its reactants are, and any other by the mean of its two sides. There are no hydrogen bonds between unlike species, so NH3 and H2O are hindered too much. In 5678 of our rev-vdW-DF2 calculations of a fragment or a saddle in a layer of another, made after this rule was chosen, the mean rise was 0.52 eV, and 0.80 eV by this rule, whose mean error was 0.50 eV (77% of the rises' mean size). 40% of those layers were of O, CO, Cl or F, and 75% on pure metals. A full layer can jam, since a step's products need their whole size in it, which can give a false lack of growth. Growth can be very sensitive to those sizes: making one residue 7% smaller cut one cycle's a hundredfold, and giving fragments that differ only in H their own sizes, in place of one, moved some onsets by over 200 K, in several functionals alike. The model also assumes that H crowds only H, that bare metal atoms crowd only each other, that a co-reactant's own O, N, halogen, Si, B, Al or Zn species crowd only each other (but for O beside a halide or oxide precursor), and that all the rest crowd each other. In DFT's layers those groups do crowd each other. The assumption stands in for a real layer's defects and for reactions on top of it, so the groups' amounts can add up to more than a real face holds. One further run has a single group. Where a layer was calculated in two cells, and its lone fragment binds more strongly in the wider one than in the narrower, that gain counts as part of the crowding here, also for the fragments that take its curve, and so isn't in the printed steps."}, "checks_against_measurements": ["This model missed our pass mark against published processes (70% of each outcome right, and temperatures within 50 K, better than guessing their median and 75% in order). So did an earlier version, whose cases guided its changes. It ran at its own doses, on flat faces, and is fitted to no case, but wasn't built blind to any. Growth counted, self-limited or not, at any temperature that the paper tried, unless one foreign solid stayed favoured. The figures are rev-vdW-DF2's. Its new cases are too few for a pass. Of 6 processes that grew the metal, it grew it in 3, but all of those are just old cases with one more dose. In 6 that grew an oxide or a nitride, it grew no metal, but nothing else either. For 7 precursors, its temperatures of decomposition were a mean 219 K from the published ones (42% of the absolute temperature; +162 K with its sign), or 120 K (23%; +40 K) if their carbon can become graphite, against 85 K for guessing their median. Many of the published ones are only upper bounds, and one is disputed. On the old cases, which are no test of the changes, it grew the metal in 19 of the 24 that did (RPBE in 4, and rev-vdW-DF2 in 2 if every adsorbate crowds every other), and wrongly in 3 of the 11 that didn't. It was off by 78 K (16%; +58 K) in 18 lowest reported temperatures of growth, against 47 K for guessing, and by 267 K (50%; +255 K) in 8 of decomposition, or 126 K (24%; +37 K) with graphite, against 86 K. Temperatures outside 50 to 650 °C count as those ends, and without graphite 9 of the 15 precursors didn't decompose below 650 °C. Most of the processes that grew the metal burn the ligands of Ru, Rh or Ir, and none confirms the model's growth from a chloride, or of a silicide or an aluminide.", "Against the tabulated enthalpies of 26 whole reactions of 12 precursors (halides, carbonyls and RuO₄), for each molecule of precursor, the mean absolute error was 1.57 eV (47% of the mean size) in rev-vdW-DF2, 1.59 (47%) in r²SCAN+rVV10, 1.94 (57%) in optB88-vdW and 1.76 (52%) in RPBE. Every one was too far uphill in every method, so the methods' spread doesn't show this error. VASP repeated three of them in all but RPBE, and was a further 0.05 to 0.36 eV uphill (2% to 13% of the error). In rev-vdW-DF2, 93 differences between them of over 0.3 eV (5.1 on average) were 15% off, and 95% had the right sign. So rev-vdW-DF2 missed our pass mark (0.5 eV and 15%). For 3 that burn two precursors' ligands, the mean absolute error was 5.53 eV (8.9% of the mean size) in rev-vdW-DF2, 4.46 (7.1%) in r²SCAN+rVV10, 5.67 (9.1%) in optB88-vdW and 4.88 (7.8%) in RPBE. So rev-vdW-DF2 missed our pass mark (the same).", "Against 15 barriers of small molecules on Ru, Rh, Ir and NiAl, derived from measurements (three are those of functionals that match molecular beams, one of them RPBE), the mean absolute error was 0.41 eV (46% of the mean size) in rev-vdW-DF2, 0.50 (55%) in r²SCAN+rVV10, 0.35 (39%) in optB88-vdW and 0.16 (18%) in RPBE. On average rev-vdW-DF2 put the 7 from the gas 0.56 eV (77%) too low, the 5 splittings on the surface 0.29 eV (31%) too low and the 3 recombinations 0.28 eV (22%) too high. In rev-vdW-DF2, 29 differences between them of over 0.2 eV (0.87 on average) were 58% off, and 86% had the right sign. So rev-vdW-DF2 missed our pass mark (0.2 eV and 25%, with differences under 50% off and 85% right in sign). RPBE met it. Trends between faces are barely tested. No measured case had a halogen, a precursor or a large ligand, or was on Mo or a silicide.", "Against 9 binding energies of H, O and small molecules on Ru, Rh and Ir, derived from measurements, the mean absolute error was 0.33 eV (29% of the mean size) in rev-vdW-DF2, 0.49 (43%) in r²SCAN+rVV10, 0.33 (29%) in optB88-vdW and 0.29 (25%) in RPBE. In rev-vdW-DF2, all of them were too strong. RPBE's error is mostly that of NH₃ and two alkanes, which it binds too weakly or not at all. In rev-vdW-DF2, 7 differences between them of over 0.2 eV (0.61 on average) were 25% off, and 100% had the right sign. So rev-vdW-DF2 missed our pass mark (0.2 eV and 25%, with differences under 50% off and 85% right in sign). Trends between faces are barely tested. No measured case had a halogen, a precursor or a large ligand, or was on Mo or a compound."], "this_network": {"fragments": 94, "steps": {"with a saddle": 172, "with no saddle on their lowest proposed path": 1, "with an estimated top": 6, "dropped, since a fragment of theirs falls apart by itself": 1}, "layers": 11}, "how_steps_are_given": "Each functional's list is the reaction energy and the barrier (electronic, in eV), and log10 of the rate constant per second at 200, 300 and 400 °C. All are for the bare face, and count from reactants that lie apart, so crowding changes them. A rate is the constant times each reactant's coverage, and a landing's is for one site at its dose's pressure. The bonds and the prefactor are rev-vdW-DF2's, and the prefactor goes with the electronic barrier at 300 °C. The lists of fastest steps rank only scissions, chosen transfers and desorption, and not additions or most other reverse steps, which may be faster.", "cycle": {"simulation": "rev-vdW-DF2's at 300 °C", "outcome": "self-limited growth", "its last cycle's balance for each Mo atom, to two figures, without traces but with side reactions, which an endless supply of gas can make huge": "MoH2(EtCp)2(g) + 8600 CH3OH(g) + 94 O2(g) → Mo(s) + 170 CO2(g) + 8500 CO(g) + 17000 H2(g)", "route": "One closed route along that cycle's net flows, for one unit of Mo. Others run beside it, so its net reaction needn't be the balance. On balance this route takes up no CH3OH.", "net": {"reaction": "MoH2(EtCp)2(g) + 14 O2(g) → Mo(s) + 14 CO2(g) + 10 H2(g)", "electronic energy, and free energy at 200, 300 and 400 °C with each gas at 1 bar, in eV": {"rev-vdW-DF2": [-54.11, -60.34, -61.36, -62.42], "r²SCAN+rVV10": [-52.7, -58.92, -59.95, -61.0], "optB88-vdW": [-54.52, -60.74, -61.76, -62.82], "RPBE": [-53.97, -60.2, -61.22, -62.28]}, "agreement": "The functionals agree on the sign at 300 °C, where they differ by up to 1.81 eV, or 3% of its mean size.", "by_other_methods": {"about": "Enthalpy at 298 K, partly from measurement. The gases and the solid's free atoms are in each method, in Gaussians, with rev-vdW-DF2's vibrations. The atoms condense by their elements' measured enthalpies of sublimation (CRC Handbook, 2000), and a compound forms from its elements in rev-vdW-DF2. It has no spin–orbit coupling, whose lowering of a heavy atom would put deposition further downhill. No rate or simulation uses it. Against the tabulated enthalpies of 12 reductions of gaseous halides and oxides by H₂, the mean absolute error was 0.46 eV (20% of the mean size) in ωB97M-V, 0.55 (23%) in ωB97M(2) and 0.35 (15%) in CCSD(T). So ωB97M-V missed our pass mark (0.5 eV and 15%). On the 26 reactions by which the slabs' methods were checked, the mean absolute error was 0.72 eV (21% of the mean size) in ωB97M-V, 0.85 (25%) in ωB97M(2) and 0.32 (9.4%) in CCSD(T). On the 3 that burn ligands, the mean absolute error was 1.68 eV (2.7% of the mean size) in ωB97M-V, 1.68 (2.7%) in ωB97M(2) and 0.32 (2.1%) in CCSD(T) (on the 1 that gave a value). No scored case had Rh or Ir.", "enthalpy_at_25_°C_eV": {"CCSD(T)": -58.2, "ωB97M-V": -57.31, "ωB97M(2)": -57.28}}}, "doses": [{"dose": "MoH2(EtCp)2", "sum": "MoH2(EtCp)2(g) → Mo(s) + 2 CCCHCHCCC* + 8 H2(g)", "steps": [{"step": "MoH2(EtCp)2(g) → MoH2(EtCp)2*", "rev-vdW-DF2": [-4.77, 0.0, 3.7, 3.6, 3.6], "r²SCAN+rVV10": [-5.22, 0.0, 3.7, 3.6, 3.6], "optB88-vdW": [-4.59, 0.0, 3.7, 3.6, 3.6], "RPBE": [-2.17, 0.0, 3.7, 3.6, 3.6]}, {"step": "MoH2(EtCp)2* → MoH2(cyclo[C(CHCH3)CHCHCHCH])(EtCp)* + H*", "rev-vdW-DF2": [-0.75, 0.3, 10.7, 11.0, 11.3], "r²SCAN+rVV10": [-0.9, 0.3, 10.7, 11.1, 11.3], "optB88-vdW": [-0.67, 0.35, 10.2, 10.6, 11.0], "RPBE": [-0.26, 0.48, 8.8, 9.5, 10.0], "bonds_at_the_saddle": "C–H 1.46 Å", "log10_prefactor": 13.7}, {"step": "MoH2(cyclo[C(CHCH3)CHCHCHCH])(EtCp)* → MoH2(EtCp)* + cyclo[C(CHCH3)CHCHCHCH]*", "rev-vdW-DF2": [-0.28, 0.23, 10.4, 10.9, 11.2], "r²SCAN+rVV10": [-0.33, 0.25, 10.2, 10.7, 11.1], "optB88-vdW": [-0.36, 0.18, 11.0, 11.4, 11.6], "RPBE": [-0.69, 0.1, 11.8, 12.0, 12.2], "bonds_at_the_saddle": "Mo–C 2.99 Å", "log10_prefactor": 12.9}, {"step": "MoH2(EtCp)* → MoH(EtCp)* + H*", "rev-vdW-DF2": [-0.13, 0.28, 10.5, 11.0, 11.3], "r²SCAN+rVV10": [-0.13, 0.33, 10.0, 10.6, 11.0], "optB88-vdW": [0.04, 0.27, 10.6, 11.1, 11.4], "RPBE": [0.63, 0.63, 6.9, 7.9, 8.6], "bonds_at_the_saddle": "Mo–H 2.56 Å", "log10_prefactor": 13.5}, {"step": "MoH(EtCp)* → MoH* + (EtCp)*", "rev-vdW-DF2": [0.21, 0.47, 7.6, 8.6, 9.3], "r²SCAN+rVV10": [0.23, 0.49, 7.4, 8.4, 9.1], "optB88-vdW": [0.16, 0.42, 8.1, 9.0, 9.6], "RPBE": [-0.11, 0.26, 9.9, 10.5, 10.9], "bonds_at_the_saddle": "Mo–C 3.32 Å", "log10_prefactor": 12.7}, {"step": "(EtCp)* → cyclo[C(CHCH3)CHCHCHCH]* + H*", "rev-vdW-DF2": [-0.65, 0.12, 12.7, 12.7, 12.7], "r²SCAN+rVV10": [-0.78, 0.1, 12.9, 12.9, 12.9], "optB88-vdW": [-0.57, 0.17, 12.2, 12.3, 12.4], "RPBE": [-0.25, 0.35, 10.3, 10.8, 11.1], "bonds_at_the_saddle": "C–H 1.47 Å", "log10_prefactor": 13.8}, {"step": "cyclo[C(CHCH3)CHCHCHCH]* → cyclo[C(CHCH2)CHCHCHCH]* + H*", "times": "2", "rev-vdW-DF2": [-0.79, 0.33, 10.6, 11.0, 11.3], "r²SCAN+rVV10": [-0.88, 0.3, 10.9, 11.2, 11.5], "optB88-vdW": [-0.74, 0.41, 9.8, 10.3, 10.7], "RPBE": [-0.67, 0.39, 10.0, 10.5, 10.9], "bonds_at_the_saddle": "C–H 1.51 Å", "log10_prefactor": 13.9}, {"step": "cyclo[C(CHCH2)CHCHCHCH]* → cyclo[C(CHCH)CHCHCHCH]* + H*", "times": "2", "rev-vdW-DF2": [-0.38, 0.72, 6.7, 7.8, 8.6], "r²SCAN+rVV10": [-0.45, 0.72, 6.7, 7.8, 8.6], "optB88-vdW": [-0.33, 0.79, 5.9, 7.1, 8.0], "RPBE": [-0.32, 0.76, 6.2, 7.4, 8.2], "bonds_at_the_saddle": "C–H 1.45 Å", "log10_prefactor": 14.1}, {"step": "cyclo[C(CHCH)CHCHCHCH]* → cyclo[C(CHC)CHCHCHCH]* + H*", "times": "2", "rev-vdW-DF2": [-0.25, 0.64, 7.3, 8.4, 9.1], "r²SCAN+rVV10": [-0.31, 0.71, 6.6, 7.8, 8.6], "optB88-vdW": [-0.25, 0.63, 7.5, 8.5, 9.2], "RPBE": [-0.24, 0.62, 7.5, 8.6, 9.3], "bonds_at_the_saddle": "C–H 1.72 Å", "log10_prefactor": 14.0}, {"step": "cyclo[C(CHC)CHCHCHCH]* → cyclo[C(CC)CHCHCHCH]* + H*", "times": "2", "rev-vdW-DF2": [-0.19, 0.79, 6.1, 7.4, 8.3], "r²SCAN+rVV10": [-0.27, 0.79, 6.1, 7.3, 8.2], "optB88-vdW": [-0.15, 0.85, 5.4, 6.8, 7.8], "RPBE": [-0.15, 0.84, 5.6, 6.9, 7.9], "bonds_at_the_saddle": "C–H 1.52 Å", "log10_prefactor": 14.3}, {"step": "cyclo[C(CC)CHCHCHCH]* → CHCHCHCHCCC*", "times": "2", "rev-vdW-DF2": [-0.13, 0.93, 4.0, 5.6, 6.8], "r²SCAN+rVV10": [-0.21, 0.94, 3.9, 5.6, 6.7], "optB88-vdW": [-0.09, 0.98, 3.5, 5.3, 6.5], "RPBE": [-0.11, 0.97, 3.6, 5.3, 6.5], "bonds_at_the_saddle": "C–C 2.00 Å", "log10_prefactor": 13.8}, {"step": "CHCHCHCHCCC* → CCHCHCHCCC* + H*", "times": "2", "rev-vdW-DF2": [-0.43, 0.42, 9.8, 10.4, 10.9], "r²SCAN+rVV10": [-0.51, 0.44, 9.7, 10.3, 10.8], "optB88-vdW": [-0.43, 0.45, 9.5, 10.2, 10.7], "RPBE": [-0.44, 0.44, 9.6, 10.3, 10.8], "bonds_at_the_saddle": "C–H 1.55 Å", "log10_prefactor": 14.1}, {"step": "CCHCHCHCCC* → CCCHCHCCC* + H*", "times": "2", "rev-vdW-DF2": [-0.52, 0.51, 8.5, 9.3, 9.8], "r²SCAN+rVV10": [-0.63, 0.48, 8.8, 9.5, 10.0], "optB88-vdW": [-0.48, 0.57, 7.9, 8.8, 9.4], "RPBE": [-0.45, 0.61, 7.4, 8.4, 9.1], "bonds_at_the_saddle": "C–H 1.51 Å", "log10_prefactor": 13.8}, {"step": "MoH* → Mo* + H*", "rev-vdW-DF2": [-0.17, 0.13, 11.9, 12.1, 12.3], "r²SCAN+rVV10": [-0.17, 0.17, 11.5, 11.8, 12.0], "optB88-vdW": [-0.18, 0.12, 12.0, 12.2, 12.4], "RPBE": [-0.16, 0.15, 11.7, 12.0, 12.2], "bonds_at_the_saddle": "Mo–H 2.65 Å", "log10_prefactor": 13.3}, {"step": "2 H* → H2*, with no saddle by assumption", "times": "8", "note": "Many starts of H2* fell apart as they relaxed on the learned potential PET-MAD, so the simulation lets it split and rejoin with no saddle, beside any path that has one. DFT didn't test that.", "reaction_energy_eV": {"rev-vdW-DF2": 1.01, "r²SCAN+rVV10": 1.13, "optB88-vdW": 0.99, "RPBE": 0.95}}, {"step": "H2* → H2(g)", "times": "8", "rev-vdW-DF2": [0.4, 0.4, 10.5, 11.1, 11.6], "r²SCAN+rVV10": [0.49, 0.49, 9.5, 10.3, 10.9], "optB88-vdW": [0.35, 0.35, 11.0, 11.6, 11.9], "RPBE": [0.21, 0.21, 12.6, 12.8, 13.0], "log10_prefactor": 14.7}, {"step": "Mo* → Mo(s)", "reaction_energy_eV": {"rev-vdW-DF2": -1.12, "r²SCAN+rVV10": -1.18, "optB88-vdW": -1.03, "RPBE": -0.99}}]}, {"dose": "O2", "sum": "2 CCCHCHCCC* + 14 O2(g) → 14 CO2(g) + 2 H2(g)", "steps": [{"step": "CCCHCHCCC* → CCHCHCC* + C2*", "times": "2", "rev-vdW-DF2": [-0.55, 1.05, 2.3, 4.2, 5.5], "r²SCAN+rVV10": [-0.58, 1.12, 1.5, 3.5, 5.0], "optB88-vdW": [-0.6, 1.03, 2.5, 4.3, 5.7], "RPBE": [-0.58, 1.09, 1.8, 3.8, 5.2], "bonds_at_the_saddle": "C–C 2.22 Å", "log10_prefactor": 13.4}, {"step": "CCHCHCC* → CHCC* + CHC*", "times": "2", "rev-vdW-DF2": [-0.28, 1.07, 2.7, 4.6, 5.9], "r²SCAN+rVV10": [-0.41, 1.03, 3.1, 4.9, 6.1], "optB88-vdW": [-0.2, 1.16, 1.7, 3.7, 5.1], "RPBE": [-0.21, 1.17, 1.6, 3.6, 5.1], "bonds_at_the_saddle": "C–C 1.90 Å", "log10_prefactor": 13.9}, {"step": "CHCC* → C2* + CH*", "times": "2", "rev-vdW-DF2": [-0.85, 0.48, 8.3, 9.1, 9.8], "r²SCAN+rVV10": [-0.97, 0.49, 8.2, 9.1, 9.7], "optB88-vdW": [-0.89, 0.47, 8.4, 9.2, 9.8], "RPBE": [-0.89, 0.48, 8.3, 9.2, 9.8], "bonds_at_the_saddle": "C–C 1.95 Å", "log10_prefactor": 13.4}, {"step": "O2(g) → O2*", "times": "14", "rev-vdW-DF2": [-1.65, 0.0, 5.2, 5.1, 5.1], "r²SCAN+rVV10": [-1.42, 0.0, 5.2, 5.1, 5.1], "optB88-vdW": [-1.7, 0.0, 5.2, 5.1, 5.1], "RPBE": [-1.24, 0.0, 5.2, 5.1, 5.1]}, {"step": "CHC* → C2* + H*", "times": "2", "rev-vdW-DF2": [-0.15, 1.0, 3.8, 5.5, 6.6], "r²SCAN+rVV10": [-0.21, 1.02, 3.6, 5.3, 6.5], "optB88-vdW": [-0.14, 1.05, 3.3, 5.1, 6.3], "RPBE": [-0.1, 1.05, 3.3, 5.0, 6.3], "bonds_at_the_saddle": "C–H 1.39 Å", "log10_prefactor": 14.3}, {"step": "O2* → 2 O*, with no saddle by assumption", "times": "14", "note": "Many starts of O2* fell apart as they relaxed on the learned potential PET-MAD, so the simulation lets it split and rejoin with no saddle, beside any path that has one. DFT didn't test that.", "reaction_energy_eV": {"rev-vdW-DF2": -6.85, "r²SCAN+rVV10": -7.38, "optB88-vdW": -6.89, "RPBE": -6.29}}, {"step": "C2* + O* → CCO*", "times": "6", "rev-vdW-DF2": [2.17, 2.7, -15.2, -10.2, -6.7], "r²SCAN+rVV10": [2.36, 2.87, -17.0, -11.7, -8.0], "optB88-vdW": [2.22, 2.74, -15.7, -10.6, -7.0], "RPBE": [1.98, 2.7, -15.2, -10.2, -6.7], "bonds_at_the_saddle": "C–O 1.58 Å", "log10_prefactor": 13.5}, {"step": "CCO* → CO* + C*", "times": "6", "rev-vdW-DF2": [-0.3, 0.84, 4.9, 6.4, 7.5], "r²SCAN+rVV10": [-0.37, 0.89, 4.4, 6.1, 7.2], "optB88-vdW": [-0.3, 0.79, 5.4, 6.9, 7.9], "RPBE": [-0.23, 0.64, 7.0, 8.2, 9.1], "bonds_at_the_saddle": "C–C 1.78 Å", "log10_prefactor": 13.9}, {"step": "CH* + O* → HCO*", "times": "2", "rev-vdW-DF2": [1.84, 2.14, -9.7, -5.7, -2.9], "r²SCAN+rVV10": [2.01, 2.3, -11.4, -7.1, -4.1], "optB88-vdW": [1.86, 2.13, -9.7, -5.7, -2.9], "RPBE": [1.83, 2.15, -9.9, -5.8, -3.0], "bonds_at_the_saddle": "C–O 1.76 Å", "log10_prefactor": 13.1}, {"step": "HCO* → CO* + H*", "times": "2", "rev-vdW-DF2": [-0.12, 0.67, 7.5, 8.6, 9.4], "r²SCAN+rVV10": [-0.16, 0.69, 7.3, 8.4, 9.2], "optB88-vdW": [-0.1, 0.7, 7.2, 8.3, 9.2], "RPBE": [-0.27, 0.53, 9.0, 9.8, 10.4], "bonds_at_the_saddle": "C–H 1.42 Å", "log10_prefactor": 14.5}, {"step": "C* + O* → CO*", "times": "6", "rev-vdW-DF2": [1.73, 2.56, -13.8, -9.0, -5.7], "r²SCAN+rVV10": [1.88, 2.79, -16.1, -11.0, -7.4], "optB88-vdW": [1.71, 2.54, -13.5, -8.8, -5.5], "RPBE": [1.4, 2.42, -12.3, -7.8, -4.7], "bonds_at_the_saddle": "C–O 1.88 Å", "log10_prefactor": 13.5}, {"step": "CO* + O* → CO2*", "times": "14", "rev-vdW-DF2": [1.47, 1.74, -5.9, -2.7, -0.4], "r²SCAN+rVV10": [1.56, 1.86, -7.2, -3.8, -1.3], "optB88-vdW": [1.51, 1.76, -6.1, -2.8, -0.5], "RPBE": [1.58, 1.77, -6.2, -2.9, -0.6], "bonds_at_the_saddle": "C–O 1.66 Å", "log10_prefactor": 12.6}, {"step": "CO2* → CO2(g)", "times": "14", "rev-vdW-DF2": [1.55, 1.55, 0.1, 3.0, 5.0], "r²SCAN+rVV10": [1.77, 1.77, -2.2, 1.0, 3.3], "optB88-vdW": [1.54, 1.54, 0.2, 3.1, 5.1], "RPBE": [0.58, 0.58, 10.5, 11.6, 12.3], "log10_prefactor": 16.7}, {"step": "2 H* → H2*, with no saddle by assumption", "times": "2", "values": "as above"}, {"step": "H2* → H2(g)", "times": "2", "values": "as above"}]}]}, "competing_reactions": {"fastest_steps_of_each_reactant_and_ligand": {"MoH2(EtCp)2*": [{"step": "MoH2(EtCp)2* → MoH(EtCp)2* + H*, with no saddle by assumption", "note": "Many starts of MoH2(EtCp)2* fell apart as they relaxed on the learned potential PET-MAD, so the simulation lets it split and rejoin with no saddle, beside any path that has one. DFT didn't test that.", "reaction_energy_eV": {"rev-vdW-DF2": -0.23, "r²SCAN+rVV10": -0.28, "optB88-vdW": -0.23, "RPBE": 0.01}}, {"step": "MoH2(EtCp)2* → MoH(EtCp)2* + H*", "rev-vdW-DF2": [-0.23, 0.16, 12.0, 12.3, 12.4], "r²SCAN+rVV10": [-0.28, 0.18, 11.8, 12.1, 12.3], "optB88-vdW": [-0.23, 0.16, 12.0, 12.2, 12.4], "RPBE": [0.01, 0.21, 11.4, 11.8, 12.0], "bonds_at_the_saddle": "Mo–H 2.29 Å", "log10_prefactor": 13.6}, {"step": "MoH2(EtCp)2* → MoH2(cyclo[C(CHCH3)CHCHCHCH])(EtCp)* + H*", "values": "as above"}, {"step": "MoH2(EtCp)2* → MoH2(EtCp)2(g)", "rev-vdW-DF2": [4.77, 4.77, -33.8, -24.7, -18.4], "r²SCAN+rVV10": [5.22, 5.22, -38.6, -28.7, -21.8], "optB88-vdW": [4.59, 4.59, -31.9, -23.1, -17.0], "RPBE": [2.17, 2.17, -6.1, -1.9, 1.1], "log10_prefactor": 17.2}], "O2*": [{"step": "O2* → 2 O*", "rev-vdW-DF2": [-6.85, 0.08, 11.6, 11.7, 11.8], "r²SCAN+rVV10": [-7.38, 0.05, 11.9, 12.0, 12.1], "optB88-vdW": [-6.89, 0.08, 11.6, 11.8, 11.9], "RPBE": [-6.29, 0.14, 11.0, 11.2, 11.4], "bonds_at_the_saddle": "O–O 1.30 Å", "log10_prefactor": 12.4}, {"step": "O2* → O2(g)", "rev-vdW-DF2": [1.65, 1.65, -1.2, 1.7, 3.7], "r²SCAN+rVV10": [1.42, 1.42, 1.2, 3.7, 5.4], "optB88-vdW": [1.7, 1.7, -1.8, 1.2, 3.3], "RPBE": [1.24, 1.24, 3.1, 5.3, 6.8], "log10_prefactor": 16.2}], "CH3OH*": [{"step": "CH3OH* → CH3O* + H*", "rev-vdW-DF2": [-1.57, 0.25, 11.6, 11.7, 11.9], "r²SCAN+rVV10": [-1.69, 0.25, 11.5, 11.7, 11.8], "optB88-vdW": [-1.58, 0.28, 11.2, 11.4, 11.6], "RPBE": [-1.29, 0.41, 9.8, 10.3, 10.6], "bonds_at_the_saddle": "O–H 1.18 Å", "log10_prefactor": 13.9}, {"step": "CH3OH* → CH3OH(g)", "rev-vdW-DF2": [0.84, 0.84, 7.7, 9.1, 10.0], "r²SCAN+rVV10": [0.96, 0.96, 6.4, 8.0, 9.1], "optB88-vdW": [0.87, 0.87, 7.4, 8.8, 9.8], "RPBE": [0.27, 0.27, 13.0, 13.1, 13.1], "log10_prefactor": 16.5}, {"step": "CH3OH* → CH2OH* + H*", "rev-vdW-DF2": [-0.56, 0.69, 6.2, 7.2, 7.9], "r²SCAN+rVV10": [-0.66, 0.72, 6.0, 7.0, 7.7], "optB88-vdW": [-0.47, 0.78, 5.3, 6.4, 7.3], "RPBE": [-0.26, 0.91, 3.9, 5.3, 6.3], "bonds_at_the_saddle": "C–H 1.48 Å", "log10_prefactor": 13.3}], "(EtCp)*": [{"step": "(EtCp)* → cyclo[C(CHCH3)CHCHCHCH]* + H*", "values": "as above"}, {"step": "(EtCp)* → cyclo[C(CH2CH2)CHCHCHCH]* + H*", "rev-vdW-DF2": [-0.56, 0.66, 6.9, 7.8, 8.5], "r²SCAN+rVV10": [-0.67, 0.68, 6.7, 7.6, 8.3], "optB88-vdW": [-0.47, 0.73, 6.2, 7.2, 8.0], "RPBE": [-0.12, 0.99, 3.4, 4.9, 6.0], "bonds_at_the_saddle": "C–H 1.56 Å", "log10_prefactor": 13.6}, {"step": "(EtCp)* + O* → cyclo[C(CHCH3)CHCHCHCH]* + OH*", "rev-vdW-DF2": [0.46, 1.12, 2.3, 4.1, 5.4], "r²SCAN+rVV10": [0.39, 1.13, 2.2, 4.1, 5.4], "optB88-vdW": [0.54, 1.19, 1.5, 3.5, 4.9], "RPBE": [0.85, 1.41, -0.8, 1.5, 3.2], "bonds_at_the_saddle": "C–H 1.59 Å, H–O 1.18 Å", "log10_prefactor": 14.0}]}, "the_precursor_alone": {"about": "One dose and purge of the precursor on the clean face at 400 °C, in rev-vdW-DF2's simulation.", "gases_given_off_less_taken_up_per_nm2": {"H2(g)": 13, "MoH2(EtCp)2(g)": -1.6}, "left_on_each_nm2": {"CCCHCHCCC*": 2.4, "C2*": 1.9, "C*": 0.47, "CCCHCHCC*": 0.097}, "one_of_its_routes": "MoH2(EtCp)2(g) → Mo(s) + 2 CCCHCHCCC* + 8 H2(g)", "steps": [{"step": "MoH2(EtCp)2(g) → MoH2(EtCp)2*", "values": "as above"}, {"step": "MoH2(EtCp)2* → MoH(EtCp)2* + H*, with no saddle by assumption", "values": "as above"}, {"step": "MoH(EtCp)2* → Mo(EtCp)2* + H*", "rev-vdW-DF2": [-0.23, 0.12, 12.3, 12.5, 12.7], "r²SCAN+rVV10": [-0.26, 0.16, 11.9, 12.2, 12.3], "optB88-vdW": [-0.21, 0.11, 12.5, 12.6, 12.7], "RPBE": [-0.17, 0.04, 13.0, 13.1, 13.1], "bonds_at_the_saddle": "Mo–H 2.50 Å", "log10_prefactor": 13.6}, {"step": "Mo(EtCp)2* → Mo(cyclo[C(CHCH3)CHCHCHCH])(EtCp)* + H*", "rev-vdW-DF2": [-0.56, 0.54, 8.2, 9.1, 9.7], "r²SCAN+rVV10": [-0.62, 0.57, 8.0, 8.8, 9.5], "optB88-vdW": [-0.51, 0.59, 7.7, 8.6, 9.3], "RPBE": [-0.56, 0.56, 8.0, 8.9, 9.5], "bonds_at_the_saddle": "C–H 1.57 Å", "log10_prefactor": 13.8}, {"step": "Mo(cyclo[C(CHCH3)CHCHCHCH])(EtCp)* → Mo(EtCp)* + cyclo[C(CHCH3)CHCHCHCH]*", "rev-vdW-DF2": [-0.08, 0.56, 7.5, 8.5, 9.3], "r²SCAN+rVV10": [-0.16, 0.6, 7.1, 8.2, 9.0], "optB88-vdW": [0.02, 0.51, 8.0, 9.0, 9.6], "RPBE": [0.46, 0.49, 8.3, 9.2, 9.8], "bonds_at_the_saddle": "Mo–C 3.19 Å", "log10_prefactor": 13.5}, {"step": "Mo(EtCp)* → Mo(cyclo[C(CHCH3)CHCHCHCH])* + H*", "rev-vdW-DF2": [-0.63, 0.27, 11.0, 11.3, 11.5], "r²SCAN+rVV10": [-0.76, 0.28, 10.9, 11.2, 11.5], "optB88-vdW": [-0.54, 0.33, 10.3, 10.7, 11.1], "RPBE": [-0.39, 0.36, 10.0, 10.5, 10.8], "bonds_at_the_saddle": "C–H 1.48 Å", "log10_prefactor": 13.7}, {"step": "Mo(cyclo[C(CHCH3)CHCHCHCH])* → Mo* + cyclo[C(CHCH3)CHCHCHCH]*", "rev-vdW-DF2": [-0.04, 0.18, 11.1, 11.5, 11.7], "r²SCAN+rVV10": [-0.01, 0.22, 10.6, 11.0, 11.4], "optB88-vdW": [-0.12, 0.12, 11.7, 12.0, 12.2], "RPBE": [-0.2, 0.11, 11.9, 12.1, 12.2], "bonds_at_the_saddle": "Mo–C 3.06 Å", "log10_prefactor": 13.0}, {"step": "cyclo[C(CHCH3)CHCHCHCH]* → cyclo[C(CHCH2)CHCHCHCH]* + H*", "times": "2", "values": "as above"}, {"step": "cyclo[C(CHCH2)CHCHCHCH]* → cyclo[C(CHCH)CHCHCHCH]* + H*", "times": "2", "values": "as above"}, {"step": "cyclo[C(CHCH)CHCHCHCH]* → cyclo[C(CHC)CHCHCHCH]* + H*", "times": "2", "values": "as above"}, {"step": "cyclo[C(CHC)CHCHCHCH]* → cyclo[C(CC)CHCHCHCH]* + H*", "times": "2", "values": "as above"}, {"step": "cyclo[C(CC)CHCHCHCH]* → CHCHCHCHCCC*", "times": "2", "values": "as above"}, {"step": "CHCHCHCHCCC* → CCHCHCHCCC* + H*", "times": "2", "values": "as above"}, {"step": "CCHCHCHCCC* → CCCHCHCCC* + H*", "times": "2", "values": "as above"}, {"step": "2 H* → H2*, with no saddle by assumption", "times": "8", "values": "as above"}, {"step": "H2* → H2(g)", "times": "8", "values": "as above"}, {"step": "Mo* → Mo(s)", "values": "as above"}]}, "by_thermodynamics": {"about": "Each reactant's most favourable overall reaction by itself or with the film, whatever its rate, among the calculated solids and this network's gases, by rev-vdW-DF2's free energy at 300 °C.", "MoH2(EtCp)2": {"reaction": "27 Mo(s) + MoH2(EtCp)2(g) → 14 Mo2C(s) + 10 H2(g)", "electronic energy, and free energy at 200, 300 and 400 °C with each gas at 1 bar, in eV": {"rev-vdW-DF2": [-7.38, -14.75, -15.79, -16.87], "r²SCAN+rVV10": [-5.66, -13.03, -14.07, -15.15], "optB88-vdW": [-6.74, -14.11, -15.15, -16.23], "RPBE": [-3.72, -11.09, -12.13, -13.21]}, "agreement": "The functionals agree on the sign at 300 °C, where they differ by up to 3.66 eV, or 26% of its mean size."}, "O2": {"reaction": "Mo(s) + O2(g) → MoO2(s)", "electronic energy, and free energy at 200, 300 and 400 °C with each gas at 1 bar, in eV": {"rev-vdW-DF2": [-6.27, -5.32, -5.13, -4.94], "r²SCAN+rVV10": [-6.48, -5.53, -5.34, -5.15], "optB88-vdW": [-6.56, -5.61, -5.42, -5.23], "RPBE": [-5.19, -4.23, -4.04, -3.86]}, "agreement": "The functionals agree on the sign at 300 °C, where they differ by up to 1.38 eV, or 28% of its mean size."}, "CH3OH": {"reaction": "5/2 Mo(s) + CH3OH(g) → Mo2C(s) + 1/2 MoO2(s) + 2 H2(g)", "electronic energy, and free energy at 200, 300 and 400 °C with each gas at 1 bar, in eV": {"rev-vdW-DF2": [-1.41, -2.13, -2.19, -2.26], "r²SCAN+rVV10": [-1.32, -2.03, -2.09, -2.16], "optB88-vdW": [-1.53, -2.25, -2.31, -2.38], "RPBE": [-0.63, -1.35, -1.41, -1.48]}, "agreement": "The functionals agree on the sign at 300 °C, where they differ by up to 0.90 eV, or 45% of its mean size."}}, "decomposition_in_the_gas": {"method": "Single points in Gaussian bases in our DFT code, on PBE0-D3(BJ) structures, for the single steps that a search with the learned potential OrbMol-v2 found likeliest. Saddles have transition-state theory's rates, and bonds that break without one a ceiling, from rejoining at every collision. The rates are for 10 Pa of the vapour in 100 Pa of N2, and are forward ones alone, so less is lost where the products rejoin. Surfaces, chains and routes of several steps aren't counted, and can be far faster. Against 5 measured rates of silanes' and aluminium alkyls' eliminations at high pressure, the rates were off by a mean factor of 18.1 in ωB97M-V, 19.8 in PBE0-D3(BJ) and 86.0 in r²SCAN-D4. As free-energy barriers, in ωB97M-V, 8 differences between them of over 0.2 eV (0.68 on average) were 29% off, and 100% had the right sign. So ωB97M-V missed our pass mark (tenfold, with differences under 50% off and 85% right in sign). No transition metal's rate was checked, nor the slowing at low pressure. These rates aren't in the simulation.", "MoH2(EtCp)2": {"fastest_at_400_°C": "MoH2(EtCp)2 → Mo(EtCp)2 + H2", "doubts": ["Some of these results are doubtful; see the notes after them."], "log10 of a ceiling on the calculated channels' forward rate per second at 200, 300 and 400 °C": {"ωB97M-V": [5.8, 6.7, 6.8], "PBE0-D3(BJ)": [5.5, 6.7, 6.8], "r²SCAN-D4": [5.2, 6.6, 6.8], "ωB97M(2)": [2.7, 5.3, 6.6]}, "notes_on_the_results": {"doubts": ["The fastest channel, MoH2(EtCp)2 → Mo(EtCp)2 + H2, needs a change of spin, so its real rate may be lower by many powers of ten."]}}, "O2": {"fastest_at_400_°C": "O2 → 2 O", "log10 of a ceiling on the calculated channels' forward rate per second at 200, 300 and 400 °C": {"ωB97M-V": [-48.3, -38.7, -32.0], "PBE0-D3(BJ)": [-49.1, -39.4, -32.5], "r²SCAN-D4": [-51.4, -41.2, -34.1], "ωB97M(2)": [-47.9, -38.4, -31.7], "CCSD(T)": [-45.8, -36.6, -30.2]}}, "CH3OH": {"fastest_at_400_°C": "CH3OH → CH3 + OH", "log10 of a ceiling on the calculated channels' forward rate per second at 200, 300 and 400 °C": {"ωB97M-V": [-27.2, -20.1, -15.0], "PBE0-D3(BJ)": [-26.3, -19.3, -14.4], "r²SCAN-D4": [-24.5, -17.9, -13.2], "ωB97M(2)": [-27.5, -20.3, -15.2], "CCSD(T)": [-26.8, -19.7, -14.8]}}}}, "simulated_growth": {"about": "Simulated every 25 °C. Growth is the metal's atoms a nm² in the last cycle, and counts from 0.15. It's unlimited, as in chemical vapour deposition, if it's over 30 or if a dose of the precursor by itself still deposits over a quarter as much after 200 to 1,900 s of it, on the shared steps, which lack any traps or routes that this cycle's add. That deposit may then still be changing, by tenfold or more. What one reactant deposits otherwise is named at about that share, and etching is a net loss of the metal. Such rates assume an endless supply of gas. Self-limited growth needn't be saturated, since the cycle may clear the residues that stop a reactant by itself. A window is where growth is self-limited, the metal's share of the deposit is within 9 at.% of the film's, the precursor doesn't go on depositing with its residues, and no foreign solid is named. One is named only if it's favoured at the end of every dose (in unlimited growth, of the precursor's), among the elements and the incomplete set of compounds, nearly all binary, that were calculated. The face also has to hold over one atom a nm² of each of its foreign elements, even if only in whole ligands, so a solid may be favoured within a window too. Of several, the one that gains most for each of its atoms is named, though another may be more stable. Where the cycles swing, and no solid passes that test in all of them, one that passes it in over half of them is named. Wherever growth passed those tests as self-limited, up to five cycles were also run with the precursor's dose 100 times as long, and likewise with that of any co-reactant with Al or Zn. The precursor's part of a deposit is its metal, and that co-reactant's is all the rest. Unless that part was then under 4.5 atoms a nm², or under 7.5 times the usual growth, whole runs followed with the dose 10 and 100 times as long, and one that swings gives its mean. A rise from one length to the next is steep if each usual dose's length adds over 0.15 atoms a nm², and over a quarter of the usual growth. Growth doesn't count as self-limited where that part passes 45 atoms a nm² (80 for the precursor on a metal, with a co-reactant of Si or B, or with one of Al or Zn where the precursor alone deposits under 0.15) with or after a steep rise, even if it then levels off. Where the hundredfold dose gave under 45, but over 13.5 and over 22.5 times the usual growth, a dose 1,000 times as long was run too, which counts only if its own rise is steep. All those runs start from the clean face, which a longer dose can poison sooner, so a rise can be missed. The amounts are given up to 400 °C, and not for the further runs. All four functionals put every checked deposition from a halide, a carbonyl or RuO4 too far uphill, by about half of its enthalpy's mean size, so a lack of growth, or etching, may be false even where they agree.", "doubt": "At 225 °C in RPBE the deposit rises in step with the precursor's dose, though the precursor alone deposits almost nothing. That run has only the shared steps, and may crowd the precursor's own O, N or Si differently, so either result may be false. As the precursor lands, a ligand already lets go of much of its hold on the metal, so its binding includes that, and its first barriers aren't those of the whole molecule. Whether a search finds such a form is partly chance, and can make similar precursors' binding differ by over 2 eV. The precursor's carbon has no sink in the model's main runs, so any that stays shuts the face, and limits the growth by assumption. A lack of deposition by the precursor alone, or a window's upper end, is therefore no sign that it's stable. In the other limit, if its carbon can also become graphite with no barrier, which may be too easy, the precursor alone first goes on depositing at 200 °C in rev-vdW-DF2. Only bare C atoms and chains become graphite, so any other fragments can jam the face, and delay that by over 100 K. Growth counts as self-limited at 275 to 350 and 525 to 575 °C in RPBE, but may not be saturated, since at up to 100 K less the deposit rises steeply with a longer dose. At 175 °C in optB88-vdW the cycles don't settle, but swing, and their mean is given. Such swings need the model's uniform layer, and may not be real. Near or below the simulated amounts of O*, DFT's layers rebuild the face or react, so their saturation is unsure, and a real face may go on reacting. Whether rev-vdW-DF2 has a window rests on which adsorbates are assumed to crowd each other.", "rev-vdW-DF2": {"outcomes": {"50 to 125 °C": "no growth of Mo, with solid MoO2 favoured", "150 °C": "no growth of Mo, with solid Mo2C favoured", "175 to 650 °C": "self-limited growth"}, "°C": [100, 150, 200, 250, 300, 350, 400], "Mo in a cycle": [0, 0.036, 0.84, 0.2, 0.17, 0.16, 0.16], "Mo from the precursor alone, with no sink for its carbon": [0, 0, 0, 0, 0, 0, 0], "Mo from the precursor alone, if its residues can form solids, and its carbon graphite, with no barrier": [0, 0, 0.97, 1.9, 5.7, 57, 470], "C left in broken ligands by its first dose": [24, 24, 25, 25, 25, 24, 22], "at_150_°C_where_the_cycles_give_no_growth": {"left_on_each_nm2": {"O*": 14, "H*": 7.8, "CCHCHCC*": 1.1, "MoO(EtCp)*": 0.65}, "most_limiting_step": "CCCHCHCCC* → CCHCHCC* + C2*, in the dose and purge of O2. Its barrier on the bare face is 1.05 eV. Made ten times faster both ways, it raises the growth a few cycles later from 0.035 to 0.93, the most of 32 tried that pile up no residue. Over the last 20 of 200 more cycles the mean growth is 0.13 with that haste, and 0.016 without."}}, "r²SCAN+rVV10": {"outcomes": {"50 to 125 °C": "no growth of Mo, with solid MoO2 favoured", "150 to 175 °C": "no growth of Mo, with solid Mo2C favoured", "200 °C": "no growth of Mo", "225 to 250 °C": "self-limited growth", "275 to 500 °C": "no growth of Mo", "525 to 650 °C": "self-limited growth"}, "°C": [100, 150, 200, 250, 300, 350, 400], "Mo in a cycle": [0, 0.018, 0.098, 0.17, 0.11, 0.098, 0.095], "Mo from the precursor alone, with no sink for its carbon": [0, 0, 0, 0, 0, 0, 0], "Mo from the precursor alone, if its residues can form solids, and its carbon graphite, with no barrier": [0, 0, 0, 1.8, 2.0, 6.0, 48], "still_changing_in_the_last_cycle": "175 to 200 °C", "earlier_cycles_that_did_grow_where_the_last_doesn't,_if_ten_or_more": {"175 °C": 80, "200 °C": 75}, "C left in broken ligands by its first dose": [23, 24, 24, 25, 25, 24, 22], "at_200_°C_where_the_cycles_give_no_growth": {"left_on_each_nm2": {"O*": 14, "H*": 10, "MoO(EtCp)*": 1.8, "CO*": 0.33}, "most_limiting_step": "Mo(EtCp)* → Mo(cyclo[C(CHCH3)CHCHCHCH])* + H*, in the dose and purge of MoH2(EtCp)2. Its barrier on the bare face is 0.28 eV. Made ten times faster both ways, it raises the growth a few cycles later from 0.085 to 0.14, the most of 32 tried that pile up no residue. Over the last 20 of 200 more cycles the mean growth is 0.24 with that haste, and 0.017 without."}}, "optB88-vdW": {"outcomes": {"50 to 150 °C": "no growth of Mo, with solid MoO2 favoured", "175 to 250 °C": "self-limited growth", "275 to 300 °C": "self-limited growth, with solid MoO2 favoured", "325 to 650 °C": "self-limited growth"}, "°C": [100, 150, 200, 250, 300, 350, 400], "Mo in a cycle": [0, 0, 0.85, 0.24, 0.21, 0.19, 0.18], "Mo from the precursor alone, with no sink for its carbon": [0, 0, 0, 0, 0, 0, 0], "Mo from the precursor alone, if its residues can form solids, and its carbon graphite, with no barrier": [0, 0, 0.41, 1.8, 3.1, 25, 210], "still_changing_in_the_last_cycle": "200 °C", "where_the_layer_swings_from_cycle_to_cycle_so_that_the_last_ones'_mean_is_given": "175 °C", "C left in broken ligands by its first dose": [24, 24, 25, 25, 25, 24, 22], "at_150_°C_where_the_cycles_give_no_growth": {"left_on_each_nm2": {"O*": 14, "CCHCHCC*": 2.9, "H*": 2.7, "CCCHCHCCC*": 0.34}, "most_limiting_step": "None was confirmed. Making CCHCHCC* → CHCC* + CHC* ten times faster both ways raises the growth a few cycles later from 5.8e-05 to 0.0046, the most of 3 tried that pile up no residue, but that gain fades. Over the last 20 of 200 more cycles the mean growth is 5.3e-05 with that haste, and 5.1e-05 without. No other step was followed so long."}}, "RPBE": {"outcomes": {"50 to 150 °C": "no growth of Mo, with solid Mo4O11 favoured", "175 °C": "self-limited growth", "200 to 225 °C": "growth; the deposit rises steeply with a longer dose of MoH2(EtCp)2, to several layers", "250 °C": "growth; the deposit rises steeply with a longer dose of MoH2(EtCp)2, to several layers; the precursor by itself deposits more if its residues can form Mo2C", "275 to 375 °C": "self-limited growth; the precursor by itself deposits more if its residues can form Mo2C", "400 to 500 °C": "growth; the deposit rises steeply with a longer dose of MoH2(EtCp)2, to several layers; the precursor by itself deposits more if its residues can form Mo2C", "525 to 575 °C": "self-limited growth; the precursor by itself deposits more if its residues can form Mo2C", "600 to 650 °C": "unlimited growth, with solid Mo2C favoured; the precursor by itself deposits more if its residues can form Mo2C"}, "°C": [100, 150, 200, 250, 300, 350, 400], "Mo in a cycle": [0, 0, 1.8, 5.5, 12, 3.5, 1.9], "Mo from the precursor alone, with no sink for its carbon": [0.14, 0.048, 0.032, 0, 0, 0, 0], "the same if its residues can form solids": [0.14, 0.021, 0, 7.5, 8.7, 92, 820], "Mo from the precursor alone, if its residues can form solids, and its carbon graphite, with no barrier": [0.024, 46, 110, 440, 5300, 45000, 87000], "atoms a nm² in a cycle with longer doses of MoH2(EtCp)2": {"175 °C": {"times as long": [1, 10, 100], "Mo": [0.98, 2.4, 15]}, "200 °C": {"times as long": [1, 10, 100], "Mo": [1.8, 6.5, 51]}, "225 °C": {"times as long": [1, 10, 100], "Mo": [2.5, 16, 130]}, "250 °C": {"times as long": [1, 10, 100], "Mo": [5.5, 40, 140]}, "400 °C": {"times as long": [1, 10, 100], "Mo": [1.9, 2.8, 50]}}, "earlier_cycles_that_did_grow_where_the_last_doesn't,_if_ten_or_more": {"150 °C": 25}, "C left in broken ligands by its first dose": [15, 13, 13, 13, 14, 14, 12], "at_150_°C_where_the_cycles_give_no_growth": {"left_on_each_nm2": {"O*": 14, "MoO(EtCp)*": 2.0}, "most_limiting_step": "None was confirmed. Making CCHCHCC* → CHCC* + CHC* ten times faster both ways raises the growth a few cycles later from 2.6e-05 to 0.00017, the most of 30 tried that pile up no residue, but that gain fades. Over the last 20 of 200 more cycles the mean growth is 3.9e-06 with that haste, and 1.3e-05 without. No other step was followed so long."}}, "rev-vdW-DF2, if every adsorbate crowds every other": {"50 °C": "no growth of Mo, with solid MoO2 favoured", "75 to 275 °C": "no growth of Mo, with solid C favoured", "300 to 650 °C": "no growth of Mo, with solid MoO2 favoured"}}, "one_simulated_cycle": {"about": "Cycle 3 of rev-vdW-DF2's simulation at 300 °C, on each nm². Only the largest amounts are given.", "doses": [{"dose": "MoH2(EtCp)2", "gases_given_off_less_taken_up": {"H2(g)": 1.3, "MoH2(EtCp)2(g)": -0.17}, "left_after_its_purge": {"O*": 14, "C2*": 6.0, "C*": 0.81, "CCCHCHCCC*": 0.2, "CCCHCHCC*": 0.13}}, {"dose": "O2", "gases_given_off_less_taken_up": {"O2(g)": -16, "CO2(g)": 15, "H2(g)": 0.34}, "left_after_its_purge": {"O*": 16}}, {"dose": "CH3OH", "gases_given_off_less_taken_up": {"H2(g)": 2900, "CH3OH(g)": -1400, "CO(g)": 1400, "CO2(g)": 14}, "left_after_its_purge": {"O*": 14, "C2*": 5.7, "C*": 1.2}}]}, "simulated_window_up_to_400_°C": {"rev-vdW-DF2": "175 to 400 °C", "r²SCAN+rVV10": "225 to 250 °C", "optB88-vdW": "175 to 250 and 325 to 400 °C", "RPBE": "175 °C", "agreement": "All have one, but no temperature is in all of them.", "rev-vdW-DF2, if every adsorbate crowds every other": "none", "what the precursor's own deposition leaves of each window if its carbon can also become graphite with no barrier": {"rev-vdW-DF2": "175 °C", "r²SCAN+rVV10": "none", "optB88-vdW": "175 °C", "RPBE": "none"}, "caveat": "Within rev-vdW-DF2's window, a long dose of the precursor by itself favours solid C. It might go on decomposing on that solid, which the model can't show, so a real window may end far lower.", "solids_within_a_cycle": "At 300 °C rev-vdW-DF2 favours solid C after MoH2(EtCp)2, by 0.50 eV an atom; and MoO2 after O2, by 1.60 eV an atom; and MoC after CH3OH, by 0.34 eV an atom. The model keeps such atoms on top, for another dose to remove, so a real film may be less pure, or that solid.", "self-limited growth, without the window's other conditions": {"rev-vdW-DF2": "175 to 400 °C", "r²SCAN+rVV10": "225 to 250 °C", "optB88-vdW": "175 to 400 °C", "RPBE": "175 and 275 to 375 °C"}}}